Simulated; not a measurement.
{"material": "amorphous Ca₀.₆Ti₀.₄O₁.₄ on GaN", "family": "amorphous insulators on GaN and silicon carbide", "design": {"channel": "GaN", "host": "Ca", "guest": "Ti", "share": 0.4, "nitrogen": 0}, "what": "one cell of amorphous Ca₀.₆Ti₀.₄O₁.₄", "formula": "Ca27Ti18O63", "method": "Quenched from the melt with the learned potential PET-MAD, which also gave the vibrations, and relaxed with its cell in r²SCAN (our DFT code). The gap with vibrations is from one snapshot, so its difference from the gap at rest is noisy. A gap is at Γ. It passes over one filled level for every 20 anions, and up to as many empty ones that are spread over fewer than ten atoms. The optical permittivity is from r²SCAN in VASP.", "check_against_measurements": {"summary": "Barriers for holes were compared with 18 photoemission values from three groups, mostly of simple oxides on GaN. A change of insulator within one group's values was 0.63 eV off, against 1.03 eV for predicting no change, but among the metal oxides alone it was hardly better than predicting no change. Barriers for electrons failed the same check (1.6 eV off, no better than no change), and oxynitrides, the interface's own dipole and the other properties are unchecked.", "properties": {"barrier for holes": {"bar": "missed, with an error in a change of 0.63 eV, where 0.5 was allowed and predicting no change gives 1.03", "least_change_taken_as_resolved": "0.65 eV"}}, "failed": {"barrier for electrons": "an error in a change of 1.63 eV, against a bar of 0.50 and 1.60 for predicting no change"}}, "known_limit": "Against 12 measured cases on GaN and SiC, ten of this method's conduction edges were within about 0.8 eV, as often high as low. MgO's was about 3 eV too low, and that of an oxide of Al and Ti 1.5 eV too high. So a change in the barrier for electrons between insulators was no better than predicting none.", "caveats": ["By our own rule, a cell is partly crystallised if its cations' strongest Bragg peak is over half a perfect crystal's. Glassy ones have 0.15 to 0.4 of it, and some lie between.", "The hybrid's gaps of these glasses can miss those of real films by about 2 eV either way. Silica's is 9.9 eV against a measured 8.9 (Afanas'ev and Stesmans, 2000), and MgO's barriers on GaN are 2.3 eV for holes and 0.1 for electrons, against a measured 1.2 and 2.8 (Supardan and colleagues, 2019)."], "quench_ps": 14.7, "partly_crystallised": false, "density_g_cm3": 2.999, "optical_permittivity_zz": 3.444, "gap_ev": {"r2scan": 3.844, "hse06": 5.095, "dielectric_dependent_pbe0": 6.256, "dielectric_dependent_pbe0_with_vibrations": 5.685}, "cations": {"Ca": {"anions_around": 5.593, "median_bond_angstrom": 2.353}, "Ti": {"anions_around": 4.778, "median_bond_angstrom": 1.878}}, "largest_force_left_ev_angstrom": 0.044, "structure_from_learned_potential": {"lattice_angstrom": [[11.864, 0.0, 0.0], [0.0, 11.864, 0.0], [0.0, 0.0, 11.864]], "sites_fractional": [["O", 0.3132, 0.7237, 0.483], ["O", 0.8105, 0.6489, 0.4161], ["Ca", 0.9671, 0.8868, 0.6494], ["O", 0.4844, 0.0351, 0.4047], ["O", 0.0821, 0.3093, 0.6899], ["Ti", 0.3078, 0.7776, 0.9104], ["O", 0.4975, 0.4274, 0.247], ["Ti", 0.0166, 0.2838, 0.9761], ["O", 0.997, 0.245, 0.4885], ["Ca", 0.4355, 0.6595, 0.6431], ["O", 0.1451, 0.83, 0.6196], ["Ca", 0.8092, 0.3154, 0.8148], ["O", 0.2992, 0.908, 0.822], ["Ti", 0.6783, 0.5011, 0.6716], ["O", 0.0925, 0.0703, 0.0456], ["Ti", 0.0412, 0.7003, 0.0282], ["O", 0.97, 0.9581, 0.8238], ["Ti", 0.2079, 0.2863, 0.7846], ["Ti", 0.8387, 0.6585, 0.7928], ["O", 0.2822, 0.8736, 0.0408], ["O", 0.1577, 0.7099, 0.1518], ["O", 0.9479, 0.1711, 0.8996], ["Ti", 0.5964, 0.384, 0.1369], ["Ca", 0.7225, 0.2568, 0.556], ["Ti", 0.2884, 0.6342, 0.1622], ["Ca", 0.5561, 0.6355, 0.9261], ["O", 0.5429, 0.2078, 0.5404], ["O", 0.0199, 0.2777, 0.1321], ["Ti", 0.4389, 0.1004, 0.5362], ["O", 0.6152, 0.9436, 0.7844], ["Ca", 0.1352, 0.9013, 0.1784], ["Ca", 0.9511, 0.695, 0.3003], ["Ti", 0.254, 0.5763, 0.4632], ["Ca", 0.234, 0.0039, 0.6736], ["Ca", 0.4847, 0.5799, 0.3482], ["O", 0.2254, 0.1429, 0.806], ["O", 0.2724, 0.9617, 0.4701], ["O", 0.3443, 0.3612, 0.7786], ["O", 0.1745, 0.2815, 0.2903], ["Ca", 0.8332, 0.5204, 0.0458], ["O", 0.57, 0.7924, 0.5789], ["O", 0.9566, 0.7001, 0.7127], ["Ca", 0.4573, 0.8538, 0.4177], ["Ca", 0.3359, 0.3385, 0.2063], ["O", 0.5589, 0.5736, 0.7439], ["O", 0.6365, 0.7325, 0.0938], ["O", 0.7789, 0.5126, 0.7999], ["Ca", 0.9852, 0.4409, 0.5338], ["Ca", 0.4318, 0.3509, 0.6028], ["O", 0.8519, 0.1832, 0.6746], ["Ca", 0.6379, 0.0881, 0.0228], ["O", 0.2842, 0.1733, 0.1227], ["O", 0.92, 0.3906, 0.9501], ["Ca", 0.5289, 0.3003, 0.862], ["O", 0.4309, 0.0122, 0.6676], ["O", 0.8163, 0.0043, 0.9921], ["O", 0.6815, 0.1967, 0.878], ["O", 0.7274, 0.7606, 0.8387], ["Ti", 0.1942, 0.8335, 0.4762], ["Ca", 0.6134, 0.1337, 0.3068], ["O", 0.9796, 0.5958, 0.1326], ["Ti", 0.4633, 0.9563, 0.8174], ["O", 0.6079, 0.9444, 0.1937], ["O", 0.7275, 0.4458, 0.1802], ["Ti", 0.142, 0.1726, 0.1774], ["O", 0.1508, 0.6771, 0.9224], ["Ca", 0.0898, 0.4538, 0.2201], ["Ca", 0.803, 0.8172, 0.0125], ["O", 0.7435, 0.6751, 0.6433], ["O", 0.5878, 0.2291, 0.1408], ["O", 0.3703, 0.66, 0.0227], ["O", 0.3931, 0.7184, 0.2455], ["O", 0.8208, 0.8113, 0.2154], ["Ca", 0.9265, 0.2577, 0.3138], ["O", 0.3798, 0.5093, 0.5136], ["Ca", 0.7632, 0.4565, 0.3723], ["Ca", 0.1388, 0.6682, 0.7196], ["O", 0.6177, 0.3622, 0.6982], ["Ca", 0.2818, 0.5104, 0.9236], ["O", 0.4643, 0.0605, 0.9247], ["Ca", 0.2716, 0.0548, 0.9705], ["O", 0.7962, 0.4334, 0.5759], ["O", 0.7808, 0.9122, 0.6394], ["O", 0.2588, 0.4854, 0.1099], ["O", 0.749, 0.2504, 0.3699], ["Ca", 0.4591, 0.8332, 0.1006], ["O", 0.1369, 0.5577, 0.5554], ["O", 0.6081, 0.7437, 0.3576], ["Ti", 0.6736, 0.8064, 0.2249], ["O", 0.1535, 0.3439, 0.9184], ["O", 0.0914, 0.8124, 0.3678], ["O", 0.4695, 0.814, 0.9009], ["O", 0.9032, 0.6663, 0.9394], ["Ti", 0.6883, 0.6838, 0.4924], ["O", 0.0007, 0.8499, 0.0429], ["O", 0.3159, 0.1936, 0.5495], ["Ca", 0.1688, 0.1418, 0.4366], ["O", 0.5553, 0.4388, 0.9963], ["O", 0.613, 0.5518, 0.5007], ["Ca", 0.7787, 0.0513, 0.7941], ["O", 0.3186, 0.6642, 0.7918], ["O", 0.2455, 0.5474, 0.3147], ["O", 0.9515, 0.4451, 0.3484], ["Ti", 0.968, 0.0141, 0.9602], ["O", 0.065, 0.0579, 0.5993], ["Ti", 0.6749, 0.8271, 0.6948], ["Ti", 0.9976, 0.1895, 0.6277], ["O", 0.1028, 0.0657, 0.2765]]}, "structure_after_r2scan": {"lattice_angstrom": [[12.167, -0.249, -0.026], [-0.249, 11.446, 0.079], [-0.026, 0.079, 11.743]], "sites_fractional": [["O", 0.3143, 0.7309, 0.4847], ["O", 0.8128, 0.6443, 0.4292], ["Ca", 0.968, 0.882, 0.6506], ["O", 0.4635, 0.0322, 0.387], ["O", 0.0853, 0.3127, 0.6979], ["Ti", 0.3016, 0.7731, 0.9103], ["O", 0.5008, 0.409, 0.2591], ["Ti", 0.0279, 0.2896, 0.9672], ["O", 0.9958, 0.2601, 0.49], ["Ca", 0.4279, 0.6715, 0.6567], ["O", 0.1416, 0.8239, 0.6246], ["Ca", 0.8198, 0.3239, 0.8055], ["O", 0.3058, 0.9087, 0.821], ["Ti", 0.6676, 0.4951, 0.6823], ["O", 0.0996, 0.0833, 0.0373], ["Ti", 0.041, 0.7071, 0.0281], ["O", 0.9654, 0.9463, 0.8302], ["Ti", 0.213, 0.2858, 0.7838], ["Ti", 0.8339, 0.6582, 0.7928], ["O", 0.2914, 0.8768, 0.0457], ["O", 0.1616, 0.6964, 0.1523], ["O", 0.9524, 0.1724, 0.8932], ["Ti", 0.5806, 0.3851, 0.1295], ["Ca", 0.7169, 0.2547, 0.5597], ["Ti", 0.2949, 0.633, 0.1604], ["Ca", 0.5707, 0.6362, 0.9227], ["O", 0.5382, 0.208, 0.5112], ["O", 0.0159, 0.2867, 0.1243], ["Ti", 0.4252, 0.0995, 0.5194], ["O", 0.6148, 0.9535, 0.7675], ["Ca", 0.15, 0.8972, 0.1874], ["Ca", 0.9441, 0.6914, 0.3012], ["Ti", 0.2573, 0.5754, 0.4684], ["Ca", 0.2304, 0.0038, 0.6755], ["Ca", 0.4798, 0.5683, 0.3561], ["O", 0.2229, 0.1373, 0.8095], ["O", 0.2589, 0.9726, 0.4733], ["O", 0.3531, 0.3509, 0.7768], ["O", 0.1533, 0.2896, 0.2927], ["Ca", 0.8409, 0.5091, 0.0312], ["O", 0.5761, 0.7875, 0.5701], ["O", 0.9497, 0.6782, 0.7016], ["Ca", 0.4651, 0.8439, 0.4006], ["Ca", 0.3238, 0.3435, 0.2354], ["O", 0.5483, 0.5689, 0.744], ["O", 0.6367, 0.7334, 0.0854], ["O", 0.7523, 0.5182, 0.8309], ["Ca", 0.9656, 0.4679, 0.5319], ["Ca", 0.4385, 0.3514, 0.603], ["O", 0.8521, 0.1813, 0.6715], ["Ca", 0.6543, 0.0851, 0.0316], ["O", 0.2798, 0.1765, 0.1412], ["O", 0.9463, 0.4048, 0.9261], ["Ca", 0.5324, 0.2735, 0.8653], ["O", 0.4263, 0.0151, 0.6579], ["O", 0.8256, 0.0068, 0.0008], ["O", 0.6962, 0.1987, 0.8838], ["O", 0.7358, 0.7736, 0.8368], ["Ti", 0.1925, 0.8317, 0.4804], ["Ca", 0.5961, 0.1579, 0.3177], ["O", 0.9737, 0.598, 0.1296], ["Ti", 0.4663, 0.9587, 0.8104], ["O", 0.6075, 0.9397, 0.1993], ["O", 0.7113, 0.4597, 0.1571], ["Ti", 0.135, 0.1759, 0.1764], ["O", 0.1474, 0.7112, 0.9178], ["Ca", 0.0903, 0.4675, 0.2168], ["Ca", 0.8108, 0.8141, 0.018], ["O", 0.7348, 0.6688, 0.6499], ["O", 0.5918, 0.2285, 0.1334], ["O", 0.3736, 0.6625, 0.0219], ["O", 0.4021, 0.7195, 0.2459], ["O", 0.8155, 0.8054, 0.2175], ["Ca", 0.9277, 0.264, 0.315], ["O", 0.3797, 0.5166, 0.5271], ["Ca", 0.7536, 0.459, 0.3476], ["Ca", 0.1305, 0.6534, 0.7287], ["O", 0.6065, 0.3481, 0.6985], ["Ca", 0.3297, 0.4851, 0.9315], ["O", 0.4732, 0.0679, 0.9198], ["Ca", 0.2822, 0.0624, 0.9772], ["O", 0.7999, 0.4291, 0.6198], ["O", 0.7874, 0.9135, 0.6331], ["O", 0.2655, 0.4803, 0.1134], ["O", 0.7508, 0.2626, 0.3711], ["Ca", 0.4657, 0.8363, 0.0915], ["O", 0.1361, 0.5578, 0.5516], ["O", 0.6112, 0.723, 0.3545], ["Ti", 0.6716, 0.7993, 0.2225], ["O", 0.1719, 0.3424, 0.9224], ["O", 0.0962, 0.8011, 0.3676], ["O", 0.4738, 0.8118, 0.8862], ["O", 0.9091, 0.6728, 0.934], ["Ti", 0.6869, 0.6721, 0.4953], ["O", 0.0049, 0.8551, 0.0593], ["O", 0.3151, 0.203, 0.5353], ["Ca", 0.1577, 0.1462, 0.4381], ["O", 0.5156, 0.432, 0.9942], ["O", 0.6194, 0.5277, 0.5034], ["Ca", 0.7865, 0.049, 0.8], ["O", 0.3086, 0.6508, 0.7983], ["O", 0.2645, 0.5362, 0.32], ["O", 0.942, 0.4622, 0.3399], ["Ti", 0.9726, 0.0174, 0.9619], ["O", 0.0615, 0.0617, 0.6015], ["Ti", 0.677, 0.8317, 0.6892], ["Ti", 0.9958, 0.1963, 0.6288], ["O", 0.0933, 0.0627, 0.2746]]}, "run_times": ["r²SCAN and HSE06 on the channel's crystal in our DFT code (4 atoms): 11 s on 16 vCPUs (Intel Xeon).", "melt, quench and vibrations of the glass with PET-MAD, 6 runs (108 atoms): 1,828 to 1,943 s each on 4 vCPUs (AMD EPYC).", "r²SCAN relaxation of the glass in our DFT code, 6 runs (108 atoms): 170 to 753 s each on 16 vCPUs (AMD EPYC, Intel Xeon).", "levels of the glass in our DFT code, once with HSE06 and twice with dielectric-dependent PBE0, 6 runs (108 atoms): 351 to 775 s each on 16 vCPUs (AMD EPYC, Intel Xeon).", "melt and quench of the insulator on the channel with PET-MAD, 10 runs (290 atoms): 640 to 1,522 s each on 16 vCPUs (AMD EPYC, Intel Xeon).", "r²SCAN relaxation of the stack in our DFT code, 10 runs (380 atoms): 439 to 1,402 s each on 16 vCPUs (Intel Xeon)."]}